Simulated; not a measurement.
{"material": "amorphous La₀.₈Mg₀.₂O₁.₄ on 4H-SiC", "family": "amorphous insulators on GaN and silicon carbide", "design": {"channel": "4H-SiC", "host": "La", "guest": "Mg", "share": 0.2, "nitrogen": 0}, "what": "one periodic stack of partly crystallised La₀.₈Mg₀.₂O₁.₄ and 4H-SiC(0001), with two interfaces", "formula": "La28Mg7C120H24O61Si120", "method": "Quenched from the melt with the learned potential PET-MAD, and partly relaxed in r²SCAN with the channel's inner planes held. The barriers use this stack's line-up, HSE06 edges for the channel, and dielectric-dependent PBE0 edges for the vibrating glass. The channel is two mirrored halves, whose backs are capped with hydrogen and face each other across a gap.", "check_against_measurements": {"summary": "Barriers for holes were compared with 18 photoemission values from three groups, mostly of simple oxides on GaN. A change of insulator within one group's values was 0.63 eV off, against 1.03 eV for predicting no change, but among the metal oxides alone it was hardly better than predicting no change. Barriers for electrons failed the same check (1.6 eV off, no better than no change), and oxynitrides, the interface's own dipole and the other properties are unchecked.", "properties": {"barrier for holes": {"bar": "missed, with an error in a change of 0.63 eV, where 0.5 was allowed and predicting no change gives 1.03", "least_change_taken_as_resolved": "0.65 eV"}}, "failed": {"barrier for electrons": "an error in a change of 1.63 eV, against a bar of 0.50 and 1.60 for predicting no change"}}, "known_limit": "Against 12 measured cases on GaN and SiC, ten of this method's conduction edges were within about 0.8 eV, as often high as low. MgO's was about 3 eV too low, and that of an oxide of Al and Ti 1.5 eV too high. So a change in the barrier for electrons between insulators was no better than predicting none.", "caveats": ["By our own rule, a cell is partly crystallised if its cations' strongest Bragg peak is over half a perfect crystal's. Glassy ones have 0.15 to 0.4 of it, and some lie between.", "The hybrid's gaps of these glasses can miss those of real films by about 2 eV either way. Silica's is 9.9 eV against a measured 8.9 (Afanas'ev and Stesmans, 2000), and MgO's barriers on GaN are 2.3 eV for holes and 0.1 for electrons, against a measured 1.2 and 2.8 (Supardan and colleagues, 2019)."], "quench_ps": 13.8, "partly_crystallised": true, "strongest_bragg_peak_of_the_cations": 0.545, "barriers_ev": {"electrons": 0.621, "holes": 1.434}, "r2scan_gap_at_one_k_point_ev": 1.766, "largest_force_left_ev_angstrom": 0.072, "structure_from_learned_potential": {"lattice_angstrom": [[9.228, 5.328, 0.0], [-9.228, 5.328, 0.0], [0.0, 0.0, 45.722]], "sites_fractional": [["Si", 0.9973, 0.4967, 0.5997], ["Si", 0.1665, 0.8342, 0.6011], ["Si", 0.0022, 0.0005, 0.5993], ["Si", 0.1672, 0.3354, 0.6002], ["Si", 0.3311, 0.6672, 0.5997], ["Si", 0.3362, 0.1729, 0.6003], ["Si", 0.5011, 0.5043, 0.5995], ["Si", 0.6704, 0.8344, 0.5951], ["Si", 0.5011, 0.0023, 0.6015], ["Si", 0.6671, 0.3362, 0.6], ["Si", 0.8369, 0.6688, 0.5998], ["Si", 0.835, 0.1648, 0.5999], ["C", 0.1652, 0.6672, 0.5861], ["C", 0.3343, 0.0018, 0.5871], ["C", 0.1678, 0.1688, 0.5858], ["C", 0.3337, 0.502, 0.5859], ["C", 0.5001, 0.835, 0.586], ["C", 0.5015, 0.3374, 0.5856], ["C", 0.6692, 0.6666, 0.5849], ["C", 0.8364, 0.0013, 0.5846], ["C", 0.6675, 0.1675, 0.5868], ["C", 0.8335, 0.5012, 0.5855], ["C", 0.0019, 0.8343, 0.5857], ["C", 0.9999, 0.3323, 0.5855], ["Si", 0.1661, 0.6668, 0.5448], ["Si", 0.3335, 0.0003, 0.5452], ["Si", 0.167, 0.1672, 0.5447], ["Si", 0.333, 0.4999, 0.5446], ["Si", 0.5, 0.8338, 0.5443], ["Si", 0.5001, 0.334, 0.5446], ["Si", 0.6672, 0.6664, 0.5439], ["Si", 0.834, 0.0003, 0.5438], ["Si", 0.6666, 0.1668, 0.545], ["Si", 0.8333, 0.5002, 0.5445], ["Si", 0.0006, 0.8333, 0.5445], ["Si", 0.9999, 0.3331, 0.5445], ["C", 0.1667, 0.5, 0.5306], ["C", 0.3333, 0.8333, 0.5306], ["C", 0.1667, 1.0, 0.5306], ["C", 0.3333, 0.3333, 0.5306], ["C", 0.5, 0.6667, 0.5306], ["C", 0.5, 0.1667, 0.5306], ["C", 0.6667, 0.5, 0.5306], ["C", 0.8333, 0.8333, 0.5306], ["C", 0.6667, 1.0, 0.5306], ["C", 0.8333, 0.3333, 0.5306], ["C", 0.0, 0.6667, 0.5306], ["C", 0.0, 0.1667, 0.5306], ["Si", 0.1667, 0.5, 0.4892], ["Si", 0.3333, 0.8333, 0.4892], ["Si", 0.1667, 1.0, 0.4892], ["Si", 0.3333, 0.3333, 0.4892], ["Si", 0.5, 0.6667, 0.4892], ["Si", 0.5, 0.1667, 0.4892], ["Si", 0.6667, 0.5, 0.4892], ["Si", 0.8333, 0.8333, 0.4892], ["Si", 0.6667, 1.0, 0.4892], ["Si", 0.8333, 0.3333, 0.4892], ["Si", 0.0, 0.6667, 0.4892], ["Si", 0.0, 0.1667, 0.4892], ["C", 0.1667, 0.6667, 0.4754], ["C", 0.3333, 0.0, 0.4754], ["C", 0.1667, 0.1667, 0.4754], ["C", 0.3333, 0.5, 0.4754], ["C", 0.5, 0.8333, 0.4754], ["C", 0.5, 0.3333, 0.4754], ["C", 0.6667, 0.6667, 0.4754], ["C", 0.8333, 0.0, 0.4754], ["C", 0.6667, 0.1667, 0.4754], ["C", 0.8333, 0.5, 0.4754], ["C", 0.0, 0.8333, 0.4754], ["C", 0.0, 0.3333, 0.4754], ["Si", 0.1667, 0.6667, 0.4341], ["Si", 0.3333, 0.0, 0.4341], ["Si", 0.1667, 0.1667, 0.4341], ["Si", 0.3333, 0.5, 0.4341], ["Si", 0.5, 0.8333, 0.4341], ["Si", 0.5, 0.3333, 0.4341], ["Si", 0.6667, 0.6667, 0.4341], ["Si", 0.8333, 0.0, 0.4341], ["Si", 0.6667, 0.1667, 0.4341], ["Si", 0.8333, 0.5, 0.4341], ["Si", 0.0, 0.8333, 0.4341], ["Si", 0.0, 0.3333, 0.4341], ["C", 1.0, 0.5, 0.4205], ["C", 0.1667, 0.8333, 0.4205], ["C", 0.0, 0.0, 0.4205], ["C", 0.1667, 0.3333, 0.4205], ["C", 0.3333, 0.6667, 0.4205], ["C", 0.3333, 0.1667, 0.4205], ["C", 0.5, 0.5, 0.4205], ["C", 0.6667, 0.8333, 0.4205], ["C", 0.5, 1.0, 0.4205], ["C", 0.6667, 0.3333, 0.4205], ["C", 0.8333, 0.6667, 0.4205], ["C", 0.8333, 0.1667, 0.4205], ["Si", 1.0, 0.5, 0.3791], ["Si", 0.1667, 0.8333, 0.3791], ["Si", 0.0, 0.0, 0.3791], ["Si", 0.1667, 0.3333, 0.3791], ["Si", 0.3333, 0.6667, 0.3791], ["Si", 0.3333, 0.1667, 0.3791], ["Si", 0.5, 0.5, 0.3791], ["Si", 0.6667, 0.8333, 0.3791], ["Si", 0.5, 1.0, 0.3791], ["Si", 0.6667, 0.3333, 0.3791], ["Si", 0.8333, 0.6667, 0.3791], ["Si", 0.8333, 0.1667, 0.3791], ["C", 0.1667, 0.6667, 0.3653], ["C", 0.3333, 0.0, 0.3653], ["C", 0.1667, 0.1667, 0.3653], ["C", 0.3333, 0.5, 0.3653], ["C", 0.5, 0.8333, 0.3653], ["C", 0.5, 0.3333, 0.3653], ["C", 0.6667, 0.6667, 0.3653], ["C", 0.8333, 0.0, 0.3653], ["C", 0.6667, 0.1667, 0.3653], ["C", 0.8333, 0.5, 0.3653], ["C", 0.0, 0.8333, 0.3653], ["C", 0.0, 0.3333, 0.3653], ["H", 0.1667, 0.6667, 0.3419], ["H", 0.3333, 0.0, 0.3419], ["H", 0.1667, 0.1667, 0.3419], ["H", 0.3333, 0.5, 0.3419], ["H", 0.5, 0.8333, 0.3419], ["H", 0.5, 0.3333, 0.3419], ["H", 0.6667, 0.6667, 0.3419], ["H", 0.8333, 0.0, 0.3419], ["H", 0.6667, 0.1667, 0.3419], ["H", 0.8333, 0.5, 0.3419], ["H", 0.0, 0.8333, 0.3419], ["H", 0.0, 0.3333, 0.3419], ["Si", 0.9949, 0.4952, 0.9997], ["Si", 0.1675, 0.8351, 0.9991], ["Si", 0.0034, 0.0067, 0.9982], ["Si", 0.1746, 0.3393, 0.9985], ["Si", 0.3313, 0.6684, 0.9992], ["Si", 0.3364, 0.1701, 0.9999], ["Si", 0.5065, 0.5001, 0.0011], ["Si", 0.6648, 0.8319, 0.9984], ["Si", 0.4967, 0.9972, 0.9995], ["Si", 0.6658, 0.3314, 0.005], ["Si", 0.8346, 0.6675, 0.9992], ["Si", 0.8346, 0.1664, 0.9983], ["C", 0.1633, 0.665, 0.0131], ["C", 0.3334, 0.0011, 0.0137], ["C", 0.1692, 0.1703, 0.0131], ["C", 0.3384, 0.504, 0.0133], ["C", 0.4993, 0.8326, 0.0134], ["C", 0.4999, 0.3329, 0.0156], ["C", 0.67, 0.6693, 0.0137], ["C", 0.8331, 0.9997, 0.0126], ["C", 0.6672, 0.1633, 0.0137], ["C", 0.8337, 0.5017, 0.0146], ["C", 0.0006, 0.8364, 0.0125], ["C", 0.002, 0.3322, 0.0127], ["Si", 0.1661, 0.6664, 0.0546], ["Si", 0.3331, 0.9999, 0.0548], ["Si", 0.1667, 0.1672, 0.0546], ["Si", 0.334, 0.5008, 0.0548], ["Si", 0.4999, 0.833, 0.0547], ["Si", 0.4998, 0.3331, 0.0561], ["Si", 0.6676, 0.6678, 0.0549], ["Si", 0.8333, 0.9999, 0.0543], ["Si", 0.6668, 0.1658, 0.0552], ["Si", 0.8334, 0.5006, 0.0556], ["Si", 1.0, 0.8342, 0.0544], ["Si", 0.0006, 0.3328, 0.0545], ["C", 0.1667, 0.5, 0.0687], ["C", 0.3333, 0.8333, 0.0687], ["C", 0.1667, 1.0, 0.0687], ["C", 0.3333, 0.3333, 0.0687], ["C", 0.5, 0.6667, 0.0687], ["C", 0.5, 0.1667, 0.0687], ["C", 0.6667, 0.5, 0.0687], ["C", 0.8333, 0.8333, 0.0687], ["C", 0.6667, 1.0, 0.0687], ["C", 0.8333, 0.3333, 0.0687], ["C", 0.0, 0.6667, 0.0687], ["C", 0.0, 0.1667, 0.0687], ["Si", 0.1667, 0.5, 0.1101], ["Si", 0.3333, 0.8333, 0.1101], ["Si", 0.1667, 1.0, 0.1101], ["Si", 0.3333, 0.3333, 0.1101], ["Si", 0.5, 0.6667, 0.1101], ["Si", 0.5, 0.1667, 0.1101], ["Si", 0.6667, 0.5, 0.1101], ["Si", 0.8333, 0.8333, 0.1101], ["Si", 0.6667, 1.0, 0.1101], ["Si", 0.8333, 0.3333, 0.1101], ["Si", 0.0, 0.6667, 0.1101], ["Si", 0.0, 0.1667, 0.1101], ["C", 0.1667, 0.6667, 0.1239], ["C", 0.3333, 0.0, 0.1239], ["C", 0.1667, 0.1667, 0.1239], ["C", 0.3333, 0.5, 0.1239], ["C", 0.5, 0.8333, 0.1239], ["C", 0.5, 0.3333, 0.1239], ["C", 0.6667, 0.6667, 0.1239], ["C", 0.8333, 0.0, 0.1239], ["C", 0.6667, 0.1667, 0.1239], ["C", 0.8333, 0.5, 0.1239], ["C", 0.0, 0.8333, 0.1239], ["C", 0.0, 0.3333, 0.1239], ["Si", 0.1667, 0.6667, 0.1652], ["Si", 0.3333, 0.0, 0.1652], ["Si", 0.1667, 0.1667, 0.1652], ["Si", 0.3333, 0.5, 0.1652], ["Si", 0.5, 0.8333, 0.1652], ["Si", 0.5, 0.3333, 0.1652], ["Si", 0.6667, 0.6667, 0.1652], ["Si", 0.8333, 0.0, 0.1652], ["Si", 0.6667, 0.1667, 0.1652], ["Si", 0.8333, 0.5, 0.1652], ["Si", 0.0, 0.8333, 0.1652], ["Si", 0.0, 0.3333, 0.1652], ["C", 1.0, 0.5, 0.1789], ["C", 0.1667, 0.8333, 0.1789], ["C", 0.0, 0.0, 0.1789], ["C", 0.1667, 0.3333, 0.1789], ["C", 0.3333, 0.6667, 0.1789], ["C", 0.3333, 0.1667, 0.1789], ["C", 0.5, 0.5, 0.1789], ["C", 0.6667, 0.8333, 0.1789], ["C", 0.5, 1.0, 0.1789], ["C", 0.6667, 0.3333, 0.1789], ["C", 0.8333, 0.6667, 0.1789], ["C", 0.8333, 0.1667, 0.1789], ["Si", 1.0, 0.5, 0.2203], ["Si", 0.1667, 0.8333, 0.2203], ["Si", 0.0, 0.0, 0.2203], ["Si", 0.1667, 0.3333, 0.2203], ["Si", 0.3333, 0.6667, 0.2203], ["Si", 0.3333, 0.1667, 0.2203], ["Si", 0.5, 0.5, 0.2203], ["Si", 0.6667, 0.8333, 0.2203], ["Si", 0.5, 1.0, 0.2203], ["Si", 0.6667, 0.3333, 0.2203], ["Si", 0.8333, 0.6667, 0.2203], ["Si", 0.8333, 0.1667, 0.2203], ["C", 0.1667, 0.6667, 0.2341], ["C", 0.3333, 0.0, 0.2341], ["C", 0.1667, 0.1667, 0.2341], ["C", 0.3333, 0.5, 0.2341], ["C", 0.5, 0.8333, 0.2341], ["C", 0.5, 0.3333, 0.2341], ["C", 0.6667, 0.6667, 0.2341], ["C", 0.8333, 0.0, 0.2341], ["C", 0.6667, 0.1667, 0.2341], ["C", 0.8333, 0.5, 0.2341], ["C", 0.0, 0.8333, 0.2341], ["C", 0.0, 0.3333, 0.2341], ["H", 0.1667, 0.6667, 0.2575], ["H", 0.3333, 0.0, 0.2575], ["H", 0.1667, 0.1667, 0.2575], ["H", 0.3333, 0.5, 0.2575], ["H", 0.5, 0.8333, 0.2575], ["H", 0.5, 0.3333, 0.2575], ["H", 0.6667, 0.6667, 0.2575], ["H", 0.8333, 0.0, 0.2575], ["H", 0.6667, 0.1667, 0.2575], ["H", 0.8333, 0.5, 0.2575], ["H", 0.0, 0.8333, 0.2575], ["H", 0.0, 0.3333, 0.2575], ["Mg", 0.6578, 0.0196, 0.94], ["O", 0.6677, 0.3449, 0.6354], ["La", 0.3759, 0.3345, 0.8712], ["Mg", 0.9826, 0.8409, 0.6593], ["La", 0.1317, 0.9043, 0.8604], ["O", 0.1934, 0.3569, 0.9629], ["La", 0.3418, 0.4099, 0.6753], ["O", 0.5574, 0.1956, 0.7009], ["O", 0.3614, 0.1134, 0.8625], ["La", 0.8446, 0.6523, 0.7173], ["O", 0.2175, 0.9411, 0.8062], ["O", 0.1981, 0.3368, 0.8374], ["La", 0.7209, 0.8926, 0.8578], ["O", 0.3454, 0.1888, 0.6355], ["La", 0.1936, 0.3391, 0.7836], ["O", 0.5684, 0.3715, 0.8387], ["O", 0.1101, 0.8125, 0.6947], ["Mg", 0.0236, 0.164, 0.6576], ["O", 0.3806, 0.5924, 0.7854], ["O", 0.1681, 0.3369, 0.6358], ["O", 0.0471, 0.0932, 0.7574], ["La", 0.0291, 0.2358, 0.926], ["O", 0.3138, 0.3737, 0.7321], ["La", 0.2584, 0.7303, 0.7981], ["O", 0.1686, 0.7088, 0.8457], ["O", 0.9663, 0.4785, 0.9646], ["O", 0.5887, 0.4967, 0.694], ["La", 0.6974, 0.4069, 0.9398], ["La", 0.8581, 0.0165, 0.7193], ["O", 0.96, 0.9948, 0.8326], ["O", 0.6613, 0.8976, 0.752], ["O", 0.3335, 0.6749, 0.6351], ["La", 0.6948, 0.2083, 0.8699], ["O", 0.1827, 0.1505, 0.6855], ["O", 0.3964, 0.3122, 0.7881], ["O", 0.8353, 0.6732, 0.6355], ["O", 0.8416, 0.1492, 0.635], ["La", 0.4543, 0.1482, 0.8125], ["O", 0.8756, 0.8051, 0.8814], ["O", 0.6046, 0.1694, 0.9176], ["O", 0.8321, 0.6567, 0.9633], ["O", 0.6581, 0.8274, 0.9624], ["Mg", 0.0468, 0.1622, 0.8571], ["O", 0.9895, 0.485, 0.6349], ["La", 0.9898, 0.893, 0.7901], ["La", 0.1335, 0.6232, 0.6711], ["O", 0.503, 0.9951, 0.6373], ["O", 0.3541, 0.1869, 0.9649], ["O", 0.1467, 0.1558, 0.8934], ["O", 0.8275, 0.1634, 0.9625], ["Mg", 0.1908, 0.8482, 0.7352], ["La", 0.5174, 0.3391, 0.7378], ["O", 0.3432, 0.806, 0.7481], ["La", 0.4207, 0.5665, 0.9339], ["La", 0.3341, 0.0487, 0.6733], ["Mg", 0.6721, 0.5093, 0.6551], ["O", 0.8375, 0.8321, 0.6897], ["O", 0.6604, 0.5792, 0.7563], ["O", 0.5963, 0.0284, 0.8377], ["O", 0.8295, 0.6617, 0.8142], ["O", 0.9979, 0.9971, 0.6346], ["O", 0.5241, 0.4917, 0.966], ["O", 0.157, 0.8329, 0.637], ["La", 0.0815, 0.4704, 0.8561], ["O", 0.0078, 0.0225, 0.9623], ["La", 0.7727, 0.2611, 0.6726], ["O", 0.378, 0.6437, 0.6911], ["O", 0.7282, 0.9494, 0.907], ["O", 0.8517, 0.4172, 0.8396], ["O", 0.3227, 0.6683, 0.9634], ["O", 0.8789, 0.4967, 0.9034], ["O", 0.5655, 0.4656, 0.9053], ["La", 0.4764, 0.6689, 0.7384], ["O", 0.2047, 0.4842, 0.9052], ["O", 0.9544, 0.2228, 0.6925], ["O", 0.6413, 0.9885, 0.6957], ["La", 0.8586, 0.8417, 0.9305], ["O", 0.5134, 0.5221, 0.6351], ["Mg", 0.1971, 0.155, 0.7277], ["La", 0.5643, 0.8235, 0.6595], ["La", 0.5656, 0.5535, 0.8058], ["O", 0.6417, 0.2555, 0.7717], ["O", 0.1595, 0.846, 0.9058], ["La", 0.1104, 0.639, 0.9299], ["O", 0.892, 0.5011, 0.6926], ["O", 0.494, 0.9927, 0.9641], ["O", 0.5775, 0.6492, 0.8522], ["O", 0.0179, 0.7214, 0.7597], ["O", 0.922, 0.2249, 0.8749], ["O", 0.1729, 0.8396, 0.9637], ["La", 0.3438, 0.0381, 0.9303], ["La", 0.5474, 0.0375, 0.7393], ["O", 0.079, 0.4878, 0.7967], ["La", 0.7682, 0.5697, 0.8656], ["La", 0.8566, 0.4764, 0.7914], ["O", 0.3149, 0.061, 0.7338]]}, "structure_after_r2scan": {"lattice_angstrom": [[9.228, 5.328, 0.0], [-9.228, 5.328, 0.0], [0.0, 0.0, 45.722]], "sites_fractional": [["Si", 0.9953, 0.4946, 0.5991], ["Si", 0.1655, 0.8327, 0.6008], ["Si", 0.0018, 0.9983, 0.5992], ["Si", 0.1653, 0.3332, 0.6001], ["Si", 0.3271, 0.6635, 0.5995], ["Si", 0.3351, 0.1718, 0.6006], ["Si", 0.4998, 0.5024, 0.6001], ["Si", 0.6691, 0.8341, 0.5895], ["Si", 0.5013, 0.0033, 0.6018], ["Si", 0.6658, 0.336, 0.5999], ["Si", 0.8372, 0.6682, 0.5997], ["Si", 0.8338, 0.165, 0.5993], ["C", 0.1636, 0.6658, 0.5859], ["C", 0.3341, 0.001, 0.5873], ["C", 0.1666, 0.1672, 0.586], ["C", 0.3328, 0.5002, 0.5861], ["C", 0.4995, 0.8338, 0.5865], ["C", 0.5002, 0.3366, 0.5858], ["C", 0.6681, 0.6662, 0.5852], ["C", 0.8359, 0.0005, 0.5843], ["C", 0.6667, 0.1674, 0.5867], ["C", 0.8322, 0.5006, 0.5854], ["C", 0.0013, 0.8332, 0.5855], ["C", 0.9992, 0.331, 0.5852], ["Si", 0.1654, 0.666, 0.5447], ["Si", 0.3335, 0.0007, 0.5454], ["Si", 0.1671, 0.1668, 0.5448], ["Si", 0.3324, 0.4989, 0.5448], ["Si", 0.499, 0.8336, 0.5437], ["Si", 0.4995, 0.3336, 0.5448], ["Si", 0.667, 0.6654, 0.5433], ["Si", 0.8349, 0.001, 0.543], ["Si", 0.6664, 0.1674, 0.545], ["Si", 0.8335, 0.5002, 0.5445], ["Si", 0.001, 0.8331, 0.5445], ["Si", 0.9998, 0.3331, 0.5445], ["C", 0.1667, 0.5, 0.5306], ["C", 0.3333, 0.8333, 0.5306], ["C", 0.1667, 1.0, 0.5306], ["C", 0.3333, 0.3333, 0.5306], ["C", 0.5, 0.6667, 0.5306], ["C", 0.5, 0.1667, 0.5306], ["C", 0.6667, 0.5, 0.5306], ["C", 0.8333, 0.8333, 0.5306], ["C", 0.6667, 1.0, 0.5306], ["C", 0.8333, 0.3333, 0.5306], ["C", 0.0, 0.6667, 0.5306], ["C", 0.0, 0.1667, 0.5306], ["Si", 0.1667, 0.5, 0.4892], ["Si", 0.3333, 0.8333, 0.4892], ["Si", 0.1667, 1.0, 0.4892], ["Si", 0.3333, 0.3333, 0.4892], ["Si", 0.5, 0.6667, 0.4892], ["Si", 0.5, 0.1667, 0.4892], ["Si", 0.6667, 0.5, 0.4892], ["Si", 0.8333, 0.8333, 0.4892], ["Si", 0.6667, 1.0, 0.4892], ["Si", 0.8333, 0.3333, 0.4892], ["Si", 0.0, 0.6667, 0.4892], ["Si", 0.0, 0.1667, 0.4892], ["C", 0.1667, 0.6667, 0.4754], ["C", 0.3333, 0.0, 0.4754], ["C", 0.1667, 0.1667, 0.4754], ["C", 0.3333, 0.5, 0.4754], ["C", 0.5, 0.8333, 0.4754], ["C", 0.5, 0.3333, 0.4754], ["C", 0.6667, 0.6667, 0.4754], ["C", 0.8333, 0.0, 0.4754], ["C", 0.6667, 0.1667, 0.4754], ["C", 0.8333, 0.5, 0.4754], ["C", 0.0, 0.8333, 0.4754], ["C", 0.0, 0.3333, 0.4754], ["Si", 0.1667, 0.6667, 0.4341], ["Si", 0.3333, 0.0, 0.4341], ["Si", 0.1667, 0.1667, 0.4341], ["Si", 0.3333, 0.5, 0.4341], ["Si", 0.5, 0.8333, 0.4341], ["Si", 0.5, 0.3333, 0.4341], ["Si", 0.6667, 0.6667, 0.4341], ["Si", 0.8333, 0.0, 0.4341], ["Si", 0.6667, 0.1667, 0.4341], ["Si", 0.8333, 0.5, 0.4341], ["Si", 0.0, 0.8333, 0.4341], ["Si", 0.0, 0.3333, 0.4341], ["C", 1.0, 0.5, 0.4205], ["C", 0.1667, 0.8333, 0.4205], ["C", 0.0, 0.0, 0.4205], ["C", 0.1667, 0.3333, 0.4205], ["C", 0.3333, 0.6667, 0.4205], ["C", 0.3333, 0.1667, 0.4205], ["C", 0.5, 0.5, 0.4205], ["C", 0.6667, 0.8333, 0.4205], ["C", 0.5, 1.0, 0.4205], ["C", 0.6667, 0.3333, 0.4205], ["C", 0.8333, 0.6667, 0.4205], ["C", 0.8333, 0.1667, 0.4205], ["Si", 1.0, 0.5, 0.3791], ["Si", 0.1667, 0.8333, 0.3791], ["Si", 0.0, 0.0, 0.3791], ["Si", 0.1667, 0.3333, 0.3791], ["Si", 0.3333, 0.6667, 0.3791], ["Si", 0.3333, 0.1667, 0.3791], ["Si", 0.5, 0.5, 0.3791], ["Si", 0.6667, 0.8333, 0.3791], ["Si", 0.5, 1.0, 0.3791], ["Si", 0.6667, 0.3333, 0.3791], ["Si", 0.8333, 0.6667, 0.3791], ["Si", 0.8333, 0.1667, 0.3791], ["C", 0.1667, 0.6667, 0.3653], ["C", 0.3333, 0.0, 0.3653], ["C", 0.1667, 0.1667, 0.3653], ["C", 0.3333, 0.5, 0.3653], ["C", 0.5, 0.8333, 0.3653], ["C", 0.5, 0.3333, 0.3653], ["C", 0.6667, 0.6667, 0.3653], ["C", 0.8333, 0.0, 0.3653], ["C", 0.6667, 0.1667, 0.3653], ["C", 0.8333, 0.5, 0.3653], ["C", 0.0, 0.8333, 0.3653], ["C", 0.0, 0.3333, 0.3653], ["H", 0.1667, 0.6667, 0.3419], ["H", 0.3333, 0.0, 0.3419], ["H", 0.1667, 0.1667, 0.3419], ["H", 0.3333, 0.5, 0.3419], ["H", 0.5, 0.8333, 0.3419], ["H", 0.5, 0.3333, 0.3419], ["H", 0.6667, 0.6667, 0.3419], ["H", 0.8333, 0.0, 0.3419], ["H", 0.6667, 0.1667, 0.3419], ["H", 0.8333, 0.5, 0.3419], ["H", 0.0, 0.8333, 0.3419], ["H", 0.0, 0.3333, 0.3419], ["Si", 0.994, 0.4923, 0.9999], ["Si", 0.1655, 0.8334, 0.9986], ["Si", 0.0017, 0.004, 0.9982], ["Si", 0.173, 0.3365, 0.9986], ["Si", 0.3307, 0.6664, 0.9991], ["Si", 0.3349, 0.1669, 0.9998], ["Si", 0.5061, 0.5009, 0.0013], ["Si", 0.6636, 0.8313, 0.9988], ["Si", 0.4936, 0.9941, 0.9996], ["Si", 0.6648, 0.3304, 0.0106], ["Si", 0.833, 0.6674, 0.9996], ["Si", 0.8355, 0.1653, 0.9984], ["C", 0.1622, 0.6636, 0.0128], ["C", 0.3316, 0.9989, 0.0137], ["C", 0.1684, 0.168, 0.013], ["C", 0.3371, 0.502, 0.0133], ["C", 0.4979, 0.8314, 0.0136], ["C", 0.4989, 0.3319, 0.0156], ["C", 0.669, 0.6687, 0.0141], ["C", 0.8323, 0.9989, 0.0128], ["C", 0.6662, 0.163, 0.0132], ["C", 0.832, 0.4999, 0.0147], ["C", 0.9998, 0.8348, 0.0126], ["C", 0.0015, 0.3306, 0.013], ["Si", 0.1662, 0.6661, 0.0543], ["Si", 0.332, 0.9989, 0.0547], ["Si", 0.1663, 0.1663, 0.0544], ["Si", 0.3339, 0.5009, 0.0546], ["Si", 0.499, 0.8322, 0.0546], ["Si", 0.4987, 0.333, 0.0567], ["Si", 0.6673, 0.6682, 0.0549], ["Si", 0.8337, 0.9997, 0.0542], ["Si", 0.6666, 0.1647, 0.0558], ["Si", 0.834, 0.5013, 0.0563], ["Si", 0.9999, 0.8343, 0.0542], ["Si", 0.0011, 0.3324, 0.0544], ["C", 0.1667, 0.5, 0.0687], ["C", 0.3333, 0.8333, 0.0687], ["C", 0.1667, 1.0, 0.0687], ["C", 0.3333, 0.3333, 0.0687], ["C", 0.5, 0.6667, 0.0687], ["C", 0.5, 0.1667, 0.0687], ["C", 0.6667, 0.5, 0.0687], ["C", 0.8333, 0.8333, 0.0687], ["C", 0.6667, 1.0, 0.0687], ["C", 0.8333, 0.3333, 0.0687], ["C", 0.0, 0.6667, 0.0687], ["C", 0.0, 0.1667, 0.0687], ["Si", 0.1667, 0.5, 0.1101], ["Si", 0.3333, 0.8333, 0.1101], ["Si", 0.1667, 1.0, 0.1101], ["Si", 0.3333, 0.3333, 0.1101], ["Si", 0.5, 0.6667, 0.1101], ["Si", 0.5, 0.1667, 0.1101], ["Si", 0.6667, 0.5, 0.1101], ["Si", 0.8333, 0.8333, 0.1101], ["Si", 0.6667, 1.0, 0.1101], ["Si", 0.8333, 0.3333, 0.1101], ["Si", 0.0, 0.6667, 0.1101], ["Si", 0.0, 0.1667, 0.1101], ["C", 0.1667, 0.6667, 0.1239], ["C", 0.3333, 0.0, 0.1239], ["C", 0.1667, 0.1667, 0.1239], ["C", 0.3333, 0.5, 0.1239], ["C", 0.5, 0.8333, 0.1239], ["C", 0.5, 0.3333, 0.1239], ["C", 0.6667, 0.6667, 0.1239], ["C", 0.8333, 0.0, 0.1239], ["C", 0.6667, 0.1667, 0.1239], ["C", 0.8333, 0.5, 0.1239], ["C", 0.0, 0.8333, 0.1239], ["C", 0.0, 0.3333, 0.1239], ["Si", 0.1667, 0.6667, 0.1652], ["Si", 0.3333, 0.0, 0.1652], ["Si", 0.1667, 0.1667, 0.1652], ["Si", 0.3333, 0.5, 0.1652], ["Si", 0.5, 0.8333, 0.1652], ["Si", 0.5, 0.3333, 0.1652], ["Si", 0.6667, 0.6667, 0.1652], ["Si", 0.8333, 0.0, 0.1652], ["Si", 0.6667, 0.1667, 0.1652], ["Si", 0.8333, 0.5, 0.1652], ["Si", 0.0, 0.8333, 0.1652], ["Si", 0.0, 0.3333, 0.1652], ["C", 1.0, 0.5, 0.1789], ["C", 0.1667, 0.8333, 0.1789], ["C", 0.0, 0.0, 0.1789], ["C", 0.1667, 0.3333, 0.1789], ["C", 0.3333, 0.6667, 0.1789], ["C", 0.3333, 0.1667, 0.1789], ["C", 0.5, 0.5, 0.1789], ["C", 0.6667, 0.8333, 0.1789], ["C", 0.5, 1.0, 0.1789], ["C", 0.6667, 0.3333, 0.1789], ["C", 0.8333, 0.6667, 0.1789], ["C", 0.8333, 0.1667, 0.1789], ["Si", 1.0, 0.5, 0.2203], ["Si", 0.1667, 0.8333, 0.2203], ["Si", 0.0, 0.0, 0.2203], ["Si", 0.1667, 0.3333, 0.2203], ["Si", 0.3333, 0.6667, 0.2203], ["Si", 0.3333, 0.1667, 0.2203], ["Si", 0.5, 0.5, 0.2203], ["Si", 0.6667, 0.8333, 0.2203], ["Si", 0.5, 1.0, 0.2203], ["Si", 0.6667, 0.3333, 0.2203], ["Si", 0.8333, 0.6667, 0.2203], ["Si", 0.8333, 0.1667, 0.2203], ["C", 0.1667, 0.6667, 0.2341], ["C", 0.3333, 0.0, 0.2341], ["C", 0.1667, 0.1667, 0.2341], ["C", 0.3333, 0.5, 0.2341], ["C", 0.5, 0.8333, 0.2341], ["C", 0.5, 0.3333, 0.2341], ["C", 0.6667, 0.6667, 0.2341], ["C", 0.8333, 0.0, 0.2341], ["C", 0.6667, 0.1667, 0.2341], ["C", 0.8333, 0.5, 0.2341], ["C", 0.0, 0.8333, 0.2341], ["C", 0.0, 0.3333, 0.2341], ["H", 0.1667, 0.6667, 0.2575], ["H", 0.3333, 0.0, 0.2575], ["H", 0.1667, 0.1667, 0.2575], ["H", 0.3333, 0.5, 0.2575], ["H", 0.5, 0.8333, 0.2575], ["H", 0.5, 0.3333, 0.2575], ["H", 0.6667, 0.6667, 0.2575], ["H", 0.8333, 0.0, 0.2575], ["H", 0.6667, 0.1667, 0.2575], ["H", 0.8333, 0.5, 0.2575], ["H", 0.0, 0.8333, 0.2575], ["H", 0.0, 0.3333, 0.2575], ["Mg", 0.6552, 0.0121, 0.9407], ["O", 0.6642, 0.3431, 0.6352], ["La", 0.3822, 0.3267, 0.8707], ["Mg", 0.98, 0.8373, 0.6593], ["La", 0.1401, 0.8911, 0.8596], ["O", 0.1893, 0.3514, 0.9631], ["La", 0.3391, 0.3937, 0.6742], ["O", 0.5481, 0.1834, 0.7], ["O", 0.3699, 0.1068, 0.8621], ["La", 0.841, 0.647, 0.7185], ["O", 0.2192, 0.9335, 0.8058], ["O", 0.2033, 0.3287, 0.8376], ["La", 0.727, 0.8885, 0.8579], ["O", 0.3434, 0.1872, 0.6359], ["La", 0.1847, 0.3226, 0.7838], ["O", 0.5713, 0.3669, 0.8367], ["O", 0.1052, 0.799, 0.6944], ["Mg", 0.016, 0.1589, 0.6571], ["O", 0.3677, 0.5764, 0.7836], ["O", 0.1643, 0.3329, 0.6359], ["O", 0.0386, 0.0771, 0.7566], ["La", 0.0247, 0.2246, 0.9257], ["O", 0.3073, 0.3586, 0.7313], ["La", 0.2302, 0.7044, 0.7938], ["O", 0.153, 0.6902, 0.8419], ["O", 0.9575, 0.4709, 0.9653], ["O", 0.5823, 0.5019, 0.6957], ["La", 0.698, 0.4006, 0.9406], ["La", 0.8548, 0.0105, 0.7186], ["O", 0.9681, 0.9887, 0.8325], ["O", 0.6565, 0.877, 0.7499], ["O", 0.3284, 0.6736, 0.6348], ["La", 0.6936, 0.197, 0.8708], ["O", 0.17, 0.1338, 0.6852], ["O", 0.3935, 0.3014, 0.7876], ["O", 0.8333, 0.673, 0.6352], ["O", 0.8379, 0.1422, 0.6341], ["La", 0.452, 0.1392, 0.8117], ["O", 0.8887, 0.8009, 0.8833], ["O", 0.6056, 0.1652, 0.9184], ["O", 0.8304, 0.6531, 0.964], ["O", 0.6564, 0.8269, 0.963], ["Mg", 0.054, 0.1533, 0.8579], ["O", 0.9851, 0.4784, 0.6342], ["La", 0.988, 0.8812, 0.7905], ["La", 0.125, 0.6126, 0.6699], ["O", 0.5048, 0.9933, 0.6375], ["O", 0.3606, 0.1871, 0.9651], ["O", 0.1562, 0.1509, 0.8945], ["O", 0.8262, 0.1602, 0.9628], ["Mg", 0.1885, 0.8374, 0.7342], ["La", 0.5127, 0.3264, 0.7378], ["O", 0.3397, 0.7914, 0.7453], ["La", 0.4073, 0.5472, 0.9341], ["La", 0.3271, 0.0356, 0.6724], ["Mg", 0.6856, 0.509, 0.658], ["O", 0.8358, 0.8259, 0.6899], ["O", 0.6749, 0.5517, 0.7593], ["O", 0.6104, 0.0171, 0.8394], ["O", 0.8281, 0.6566, 0.8152], ["O", 0.9921, 0.9921, 0.6344], ["O", 0.5251, 0.4901, 0.9664], ["O", 0.1554, 0.8293, 0.6369], ["La", 0.0812, 0.4585, 0.8555], ["O", 0.0034, 0.0163, 0.9624], ["La", 0.7552, 0.243, 0.6708], ["O", 0.3663, 0.629, 0.6895], ["O", 0.7313, 0.9493, 0.9072], ["O", 0.8486, 0.4068, 0.8412], ["O", 0.3221, 0.6625, 0.9632], ["O", 0.8719, 0.4902, 0.9054], ["O", 0.5689, 0.4574, 0.9059], ["La", 0.4646, 0.6508, 0.7365], ["O", 0.1934, 0.4734, 0.9058], ["O", 0.9429, 0.2178, 0.6919], ["O", 0.6303, 0.9693, 0.694], ["La", 0.8474, 0.8329, 0.9314], ["O", 0.5182, 0.5258, 0.6357], ["Mg", 0.1916, 0.1411, 0.7273], ["La", 0.5552, 0.8019, 0.6594], ["La", 0.5591, 0.5459, 0.8057], ["O", 0.6336, 0.2319, 0.771], ["O", 0.2017, 0.8345, 0.9027], ["La", 0.1082, 0.6317, 0.9306], ["O", 0.8575, 0.4953, 0.6879], ["O", 0.4931, 0.9913, 0.9644], ["O", 0.5821, 0.6416, 0.8526], ["O", 0.0265, 0.7074, 0.761], ["O", 0.9255, 0.2145, 0.8751], ["O", 0.1697, 0.8376, 0.9631], ["La", 0.346, 0.0361, 0.9295], ["La", 0.5416, 0.0203, 0.7385], ["O", 0.06, 0.4567, 0.7953], ["La", 0.7698, 0.5652, 0.8659], ["La", 0.8401, 0.4588, 0.7928], ["O", 0.3097, 0.0483, 0.7335]]}, "definitions": "The barrier for holes is the channel's valence edge less the insulator's, and that for electrons is the insulator's conduction edge less the channel's. By our own rule, the glass's valence edge passes over one filled level for every 20 anions, which in oxides usually puts it 0.2 to 0.7 eV under the highest, and with nitrogen can put it further. Its conduction edge passes over up to as many empty levels that are spread over fewer than ten atoms.", "run_times": ["r²SCAN and HSE06 on the channel's crystal (8 atoms): 8 s on 16 vCPUs (Intel Xeon).", "melt, quench and vibrations of the glass with PET-MAD, 6 runs (96 atoms): 672 to 782 s each on 4 vCPUs (Intel Xeon).", "r²SCAN relaxation of the glass in the DFT code, 6 runs (96 atoms): 94 to 1,003 s each on 16 vCPUs (AMD EPYC).", "levels of the glass in the DFT code, once with HSE06 and twice with dielectric-dependent PBE0, 6 runs (96 atoms): 298 to 543 s each on 16 vCPUs (AMD EPYC, Intel Xeon).", "melt and quench of the insulator on the channel with PET-MAD, 10 runs (264 atoms): 1,046 to 1,795 s each on 16 vCPUs (AMD EPYC).", "r²SCAN relaxation of the stack in the DFT code, 10 runs (360 atoms): 270 to 713 s each on 16 vCPUs (AMD EPYC, Intel Xeon)."]}